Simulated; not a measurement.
{"formula": "Ca2Au3Zn", "space_group": "Pmm2", "property": "plasma frequency and Fermi velocity", "method": {"name": "r²SCAN", "program": "The DFT code and BoltzTraP2 26.3.1", "known_error": "In our tests on 28 metals, its plasma frequencies missed the measured ones by 13% in the median and were mostly too high, most of all in the magnets Fe and FeSn, at 1.7 and 2.6 times the measured."}, "notes": ["BoltzTraP2 interpolated the bands from 1760 irreducible k-points. The sums over the Fermi surface are at 300 K, without spin–orbit coupling. The plasma frequency is Drude's, unscreened. All electrons are taken to have one mean free path λ, which isn't calculated. Correlations that make electrons heavier are left out."], "caution": "The crystal's structure or ground state is in some doubt; see the notes after the results.", "values": {"plasma_frequency_eV": 5.68, "rms_fermi_velocity_1e5_m_per_s": 7.99, "resistivity_times_mean_free_path_1e-16_ohm_m2": 12.9, "lowest_plasma_frequency_eV": 4.77, "highest_plasma_frequency_eV": 6.2, "resistivity_times_mean_free_path_along_best_axis_1e-16_ohm_m2": 10.8, "resistivity_times_mean_free_path_along_worst_axis_1e-16_ohm_m2": 18.6}, "structure": {"cell": {"a": 3.685, "b": 4.536, "c": 8.017}, "sites": [["Ca", "1a", 0, 0, 0], ["Ca", "1b", 0, 0.5, 0.4774], ["Au", "1c", 0.5, 0, 0.3307], ["Au", "1c", 0.5, 0, 0.674], ["Au", "1d", 0.5, 0.5, 0.1326], ["Zn", "1d", 0.5, 0.5, 0.8152]], "relaxed_in": "r²SCAN", "starting_structure": "a calculated one from the Alexandria database"}, "ground_state": {"method": "r²SCAN", "program": "dft", "energy_above_hull_meV_per_atom": 23, "magnetic_order": "none"}, "notes_on_the_results": {"notes": ["The plasma frequency is 6.20 eV along b, 5.99 along c and 4.77 along a, with a root mean square of 5.68. On their own k-mesh, these sums have 0.43 states per eV and atom at the Fermi level.", "The resistivity times λ is 10.8 × 10⁻¹⁶ Ω m² along b, 11.6 along c and 18.6 along a, with a harmonic mean of 12.9.", "The remaining notes are on the crystal's structure and ground state.", "The crystal lies 23 meV per atom above another structure of this formula, one from OQMD in space group Cm."]}, "run_times": {"this_property": ["r²SCAN single point with band energies (6 atoms, 336 k-points, bands at 100 k-points): 34 s on 4 vCPUs (Intel Xeon).", "r²SCAN single point with band energies, 7 runs (6 atoms, 336 k-points): from 8 s (bands at 270 k-points) to 39 s (bands at 652 k-points) on 16 vCPUs, summing to 2.0 min.", "BoltzTraP2, band interpolation and Boltzmann transport, 4 runs (6 atoms, 5 bands): from 14 s (652 irreducible k-points) to 30 s (1,760 irreducible k-points) on 4 vCPUs (AMD EPYC), summing to 75 s.", "Together these used 40 vCPU-minutes."]}}